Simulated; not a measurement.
{"formula": "Li2Cu2IrO6", "space_group": "C2/m", "property": "refractive index and optical absorption", "method": {"name": "r²SCAN by independent particles, moved to HSE06's gap, without excitons, local fields, phonons or spin–orbit coupling", "program": "dft", "known_error": "We have no test on magnets, and in our tests on 54 other crystals with direct gaps over 1.2 eV, it missed the refractive index measured below the gap by 3% on average."}, "notes": ["Spin–orbit coupling, which is left out, may change the gap and this spectrum.", "The onsets share the error of HSE06's gap. In our tests on 44 magnetic insulators of 3d metals, HSE06 missed the measured gap, mostly an edge of absorption, by 0.7 eV on average, and was usually too wide.", "The remaining notes are on the crystal's structure and ground state.", "r²SCAN binds monovalent Cu in oxides too weakly against divalent Cu and the metal, by about 0.1 eV for each Cu atom in our test against measurement. So it makes Cu₂O unstable against CuO and Cu, though the real one is stable.", "With spin–orbit coupling a gap in r²SCAN is usually too narrow, so it needn't be nearer the real one than the gap without.", "The magnetic orders were compared without spin–orbit coupling, which is strong on Ir, and can change which is lowest.", "r²SCAN can choose the wrong magnetic order, or give one to a crystal that really has none."], "caution": "Some of these results are doubtful; see the notes after them.", "values": {"refractive_index_at_long_wavelengths": 2.95, "electronic_permittivity": 8.71, "refractive_index_at_589_nm": 4.47, "refractive_index_at_589_nm_by_polarisation": {"at 26° from a": 4.01, "at 52° from c": 2.93, "along b": 6.12}, "birefringence_at_long_wavelengths": 1.112, "birefringence_at_589_nm": 3.184, "abbe_number": null, "onset_of_direct_absorption_at_1_per_μm_eV": 1.79, "onset_above_band_gap_eV": 0.16, "onset_of_direct_absorption_at_10_per_μm_eV": 1.82, "direct_absorption_at_589_nm_per_μm": 56, "efficiency_of_an_ideal_solar_cell_0.5_μm_thick_by_direct_absorption_percent": 24.3}, "structure": {"cell": {"a": 5.576, "b": 8.539, "c": 5.277, "beta": 115.89}, "sites": [["Li", "4g", 0, 0.1835, 0], ["Cu", "4h", 0, 0.3378, 0.5], ["Ir", "2c", 0, 0, 0.5], ["O", "4i", 0.2331, 0, 0.3064], ["O", "8j", 0.2091, 0.1685, 0.7375]], "relaxed_in": "r²SCAN", "starting_structure": "a calculated one, made by putting other elements into a structure from the Materials Project or the Crystallography Open Database and relaxing it with the learned potential PET-OMat"}, "ground_state": {"method": "r²SCAN", "program": "dft", "energy_above_hull_meV_per_atom": 60, "magnetic_order": "antiferromagnetic"}, "notes_on_the_results": {"notes": ["Every transition is moved up by 1.21 eV, which makes the least direct gap 1.79 eV, as in HSE06. The band gap in HSE06 is 1.63 eV, and without phonons nothing is absorbed between the two.", "The transition across r²SCAN's least direct gap is weak: its Kane energy 2|p|²/m is 0.24 eV, as a mean over polarisations. That is summed over the 2 transitions within about 0.03 eV of the lowest. No transition at that point up to 3.0 eV higher has a mean Kane energy of 1 eV. But absorption is strong just above that gap, so the transition across the least direct gap doesn't describe the edge.", "The polarisations' onsets lie close together: their spread, from where one reaches 1 per μm to where all do, is 0.04 eV.", "Up to 9 eV, the mean ε₂, smoothed by 0.1 eV, has peaks of 19 at 2.1 eV, 4.2 at 3.6 eV, 4.0 at 5.1 eV and 4.6 at 7.9 eV.", "Light of 589 nm lies above the direct gap, so the index there is the real part of a complex one, which we haven't tested and which can change fast with the wavelength. The mean index doesn't rise from 656 nm to 486, where it is 4.78 and 2.02, so it has no Abbe number.", "Sunlight (AM1.5G) offers 24.7 mA/cm² above the band gap of 1.63 eV, of which a film 500 nm thick on a mirror, with no reflection at its front, absorbs 20.0 by direct transitions. With only the radiative loss of a perfect absorber with that gap, a film's efficiency would be 24.3%. That is as uncertain as the absorption near the edge.", "The shift exceeds the gap that it corrects, so the strength of the absorption near the edge is uncertain. Where that absorption is strong, the index is uncertain too, even at long wavelengths. In a magnet one shift for all transitions is crude, and those within an ion's own shell, which colour many such crystals, are missing. If p, d or f levels of Ir form a band edge, spin–orbit coupling mixes them, which can brighten a weak or forbidden transition, though not one that parity forbids.", "HSE06 can hold up moments and open a false gap in a compound of a 4d or 5d metal that is really a metal, as many ruthenates and molybdates are.", "The remaining notes are on the crystal's structure and ground state.", "Without a U, the gap in r²SCAN of a compound with moments on an open d shell can be several times too narrow."]}, "run_times": {"this_property": ["HSE06 single point with band energies (22 atoms, 32 k-points, bands at 2 k-points, spin-polarised): 38 s on 16 vCPUs (Intel Xeon).", "r²SCAN single point with independent-particle optics (22 atoms, 256 k-points, 162 bands, k·p interpolation between the k-points, spin-polarised): 98 s on 16 vCPUs (Intel Xeon).", "r²SCAN single point with independent-particle optics (22 atoms, 256 k-points, 1 k-point for the optics, 37 empty bands, spin-polarised): 88 s on 16 vCPUs (Intel Xeon).", "Together these used 60 vCPU-minutes."]}}